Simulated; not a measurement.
{"formula": "BaMg5In2", "space_group": "Immm", "property": "relaxed structure and formation energy", "method": {"name": "r²SCAN", "program": "dft", "known_error": "On alloys and other crystals with few anions or none in our tests, it missed measured formation enthalpies by 0.05 eV per atom and volumes by 1.5% on average. Its competing phases and elements may have used any of our builds. Put on one zero, their energies agreed within 0.13 meV per atom in nine of ten, but about one magnetic run in fifty ended in another state."}, "notes": ["A learned potential took the relaxation's first steps, and DFT finished it. No distortion of lower symmetry was looked for, except any that an order of spins or orbitals brings, so the crystal may be unstable against one.", "The hull is built from a list of measured and predicted phases of these elements, in the same method. Most of those were relaxed by a learned potential and then loosely by DFT, which in a few left the potential's cell as it was.", "The states at the Fermi level are averaged over about 0.1 eV.", "A label such as Mg1 counts that element's sites, in the structure's order.", "The formation energy is relative to bcc Ba, hcp Mg and tetragonal In.", "Our list of phases has no other structure of this formula, so none was compared."], "structure": {"cell": {"a": 4.661, "b": 8.494, "c": 11.216}, "sites": [["Ba", "2a", 0, 0, 0], ["Mg", "2d", 0.5, 0, 0.5], ["Mg", "8l", 0, 0.1809, 0.3504], ["In", "4j", 0.5, 0, 0.2452]], "relaxed_in": "r²SCAN", "before_relaxation": {"source": "a calculated one from the Alexandria database", "space_group": "Immm", "cell": {"a": 4.672, "b": 8.512, "c": 11.288}, "sites": [["Ba", "2a", 0, 0, 0], ["Mg", "2d", 0.5, 0, 0.5], ["Mg", "8l", 0, 0.1814, 0.3538], ["In", "4j", 0.5, 0, 0.2453]]}}, "values": {"formation_energy_eV_per_atom": -0.251, "energy_above_hull_meV_per_atom": 12, "cohesive_energy_eV_per_atom": 2.17, "band_gap_eV": 0.0, "states_at_fermi_level_per_eV_per_atom": 0.36, "unenhanced_sommerfeld_coefficient_mJ_per_K2_per_mol_of_atoms": 0.86, "density_g_per_cm3": 3.65, "volume_Å3_per_atom": 27.75, "magnetic_order": "none", "dimensions_of_bonding": 3, "is_polar": false, "nearest_neighbours_Å": {"Mg–In": 2.86, "Ba–In": 3.61}, "neighbours": {"Ba": "4 In at 3.61 Å and 14 Mg (8 at 3.95, 4 at 4.22 and 2 at 4.25 Å)", "Mg1": "2 In at 2.86 Å (180° apart), 8 Mg at 3.26 Å and 2 Ba at 4.25 Å", "Mg2": "3 In (1 at 2.92 and 2 at 3.03 Å), 6 Mg at 3.07 to 3.45 Å and 2 Ba at 3.95 Å", "In": "7 Mg (1 at 2.86, 2 at 2.92 and 4 at 3.03 Å) and 2 Ba at 3.61 Å"}, "lowest_mixture_of_other_formulas": [{"formula": "BaMg2In2", "space_group": "I4/mmm", "share_of_atoms": 0.625, "formation_energy_eV_per_atom": -0.421, "structure_is_from": "the Materials Project"}, {"formula": "Mg", "share_of_atoms": 0.375}], "energy_above_that_mixture_meV_per_atom": 12}, "notes_on_the_results": {"notes": ["The relaxed crystal is itself among the listed phases, one from Alexandria.", "No moments survive from a start with parallel spins."]}, "run_times": {"relaxation_and_ground_state": ["The learned potential PET-MAD, first guess at the structure, which DFT may not use (8 atoms): 9 s on 4 vCPUs (AMD EPYC).", "r²SCAN single point, 4 runs (8 atoms): from 9 s (192 k-points, light settings) to 19 s (432 k-points) on 4 vCPUs (AMD EPYC), summing to 58 s.", "r²SCAN relaxation, 2 runs (8 atoms): 8 s (192 k-points, 5 steps) and 11 s (432 k-points, 4 steps) on 16 vCPUs (AMD EPYC).", "r²SCAN single point with band energies (8 atoms, 288 k-points, bands at 193 k-points): 11 s on 16 vCPUs (AMD EPYC).", "Together these used 12 vCPU-minutes."]}}